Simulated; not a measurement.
{"formula": "TiFeNi6", "space_group": "P4/mmm", "property": "magnetocrystalline anisotropy and orbital moments", "method": {"name": "r²SCAN with spin–orbit coupling, in the projected form, by second variation, summed by tetrahedra", "program": "dft", "known_error": "On 20 ferromagnetic metals in our tests, given their measured structures and orders, it had the measured easy direction for 16 and the anisotropy constant within a factor of two for 10, but another order can reverse its sign. r²SCAN has no unique form for spins that can tilt. On 60 random magnets with small cells, in the DFT code but with smearing, older PAW data and coarser k-meshes, the spin–orbit part in its multicollinear form, which we trust less, differed from the projected form's by a median of 21%, and had the other sign for 6. In the projected form, second variation came within 10% of self-consistent runs for 56 of the 58 of those that had both."}, "notes": ["The anisotropy field is 2K/M, the magnetic hardness is √(K/μ₀M²), and the bound on the energy product is for a coercivity as large as that field.", "The anisotropy is for 0 K, and includes the dipolar energy. We haven't tested the orbital moments against measurements.", "An element's sites are numbered as they come in the structure.", "The remaining notes are on the crystal's structure and ground state.", "r²SCAN puts the magnetic metals Cr, Fe and Co too low in energy beside many of their compounds, so one that has been made can seem unstable, most of all where that element is among its competing phases.", "r²SCAN can give a metal moments that are too large, or that the real one lacks, and can choose the wrong order."], "values": {"anisotropy_constant_MJ_per_m3": 0.12, "anisotropy_energy_meV_per_magnetic_atom": 0.065, "easy_axis": "c", "direction_is_clear_of_the_k_point_error": true, "anisotropy_field_T": 0.42, "magnetic_hardness_parameter": 0.55, "bound_on_the_energy_product_kJ_per_m3": 95, "spin_magnetisation_T": 0.69, "orbital_moments_μB": {"spins along c": {"Ti": -0.008, "Fe": 0.051, "Ni1": 0.023, "Ni2": 0.024}, "spins along a": {"Ti": -0.006, "Fe": 0.051, "Ni1": 0.025, "Ni2": 0.023}}}, "structure": {"cell": {"a": 5.018, "c": 3.536}, "sites": [["Ti", "1a", 0, 0, 0], ["Fe", "1c", 0.5, 0.5, 0], ["Ni", "2f", 0, 0.5, 0], ["Ni", "4k", 0.2528, 0.2528, 0.5]], "relaxed_in": "r²SCAN", "starting_structure": "a calculated one from the Alexandria database"}, "ground_state": {"method": "r²SCAN", "program": "dft", "energy_above_hull_meV_per_atom": 36, "magnetic_order": "ferromagnetic"}, "notes_on_the_results": {"notes": ["Spin–orbit coupling is added to the collinear state by second variation. In r²SCAN the spin moments within atomic spheres are Ti −0.16, Fe 3.31, Ni1 0.44, Ni2 0.42 μB. The magnetic atoms are taken to be those of Fe.", "The easy axis is c. Spins at right angles to it, along a, cost 0.065 meV per magnetic atom more, so K = 0.117 MJ/m³, to within about 0.018 from the k-points and how they are summed.", "In meV per magnetic atom, the energy along a less that along c is made of +0.0271 from spin–orbit coupling in second variation with smearing, +0.0111 from removing the smearing and +0.0266 from the dipolar fields between the atoms (without a sample's shape). Half the change in each element's spin–orbit energy is Ti −0.0057, Fe −0.0104, Ni +0.0420. That splits what two elements cause together equally between them, and would add up to the first part if second order were exact.", "Orbital moments are means over a site's atoms, projected on orthogonalised (Löwdin) atomic orbitals, in second variation, and positive where parallel to the atom's spin.", "The dipolar part is summed over the spin density of the run without spin–orbit coupling. It leaves out each atom's field on itself, taking an atom to be all the points that lie nearest to it. With touching spheres as the atoms, it would be +0.0263 meV per magnetic atom, in place of +0.0266.", "In its projected form, r²SCAN sees the spin density only along the direction that is being tested, so a tilt of the spins away from that direction has no exchange field.", "The finest k-mesh has 3,456 points. The directions' energies are summed on it by tetrahedra, which have no smearing but converge more slowly with the k-mesh. The density, the spin and orbital moments and the elements' shares have a Gaussian smearing of 0.1 eV. The PAW data and the cutoff, of 561 eV, are the defaults of the DFT code."]}, "run_times": {"this_property": ["r²SCAN single point (8 atoms, 432 k-points, spin-polarised): 20 s on 4 vCPUs (Intel Xeon).", "NumPy and SciPy, dipolar sum over the spin density: 4 s on 4 vCPUs (Intel Xeon).", "r²SCAN single point with force-theorem magnetic anisotropy, continued from the converged state (8 atoms, 432 k-points, 3,456-point k-mesh for the non-self-consistent bands, spin-polarised): 3.2 min on 4 vCPUs (Intel Xeon).", "Together these used 14 vCPU-minutes."]}}